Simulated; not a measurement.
{"formula": "Na3NpSb3Se8", "space_group": "R-3m", "property": "relaxed structure and formation energy", "method": {"name": "r²SCAN+rVV10", "program": "dft", "known_error": "On compounds of Pa to Cm in our tests, with or without rVV10, it missed over 50 measured formation enthalpies by 0.07 to 0.08 eV per atom and 147 volumes by 2.2% on average."}, "notes": ["A learned potential took the relaxation's first steps, and DFT finished it. No distortion of lower symmetry was looked for, except any that an order of spins or orbitals brings, so the crystal may be unstable against one.", "The hull is built from a list of measured and predicted phases of these elements, in the same method. Most of those were relaxed by a learned potential and then loosely by DFT, which in a few left the potential's cell as it was.", "In our tests the cohesive energies of Th to Cm missed by up to 1 eV per atom.", "A label such as Se1 counts that element's sites, in the structure's order.", "The formation energy is relative to bcc Na, α-Np, rhombohedral Sb and trigonal Se.", "Our list of phases has no other structure of this formula, so none was compared.", "A partly filled 5f shell has several states in r²SCAN, and a calculation can end in one that is up to 0.1 eV per atom above the lowest, with another gap and another ranking of the magnetic orders.", "The moments on neptunium are the spins alone, without the orbital moment, which opposes the spin and is usually as large or larger. The real moments on neptunium, and their order, may be quite different, or they may vanish.", "Neptunium has no stable isotope, so this crystal is radioactive.", "The calculation leaves out spin–orbit coupling, which may narrow its gap.", "r²SCAN+rVV10 can choose the wrong magnetic order, or give one to a crystal that really has none."], "values": {"formation_energy_eV_per_atom": -0.894, "energy_above_hull_meV_per_atom": 36, "cohesive_energy_eV_per_atom": 3.45, "band_gap_eV": 0.97, "gap_is_direct": false, "least_direct_gap_eV": 1.0, "density_g_per_cm3": 5.33, "volume_Å3_per_atom": 27.09, "magnetic_order": "antiferromagnetic", "kind_of_order_is_decided_in_this_method": true, "net_moment_μB_per_formula_unit": 0.0, "dimensions_of_bonding": 3, "is_polar": false, "nearest_neighbours_Å": {"Np–Se": 2.83, "Sb–Se": 2.87, "Na–Se": 2.99}, "neighbours": {"Na": "6 Se (2 at 2.99 and 4 at 3.01 Å) [NaSe₆ octahedron, angles 85 to 95°]", "Np": "6 Se at 2.83 Å [NpSe₆ octahedron]", "Sb": "6 Se (4 at 2.87 and 2 at 2.89 Å) [SbSe₆ octahedron, angles 87 to 93°]", "Se1": "3 Sb at 2.89 Å and 3 Na at 2.99 Å", "Se2": "1 Np at 2.83 Å, 2 Sb at 2.87 Å and 2 Na at 3.01 Å"}, "lowest_mixture_of_other_formulas": [{"formula": "NaSbSe2", "space_group": "C2/c", "share_of_atoms": 0.8, "formation_energy_eV_per_atom": -0.751, "structure_is_by_analogy": true}, {"formula": "NpSe2", "space_group": "Pbcm", "share_of_atoms": 0.2, "formation_energy_eV_per_atom": -1.643, "structure_is_by_analogy": true}], "energy_above_that_mixture_meV_per_atom": 36}, "structure": {"cell": {"a": 8.235, "c": 20.756}, "sites": [["Na", "9d", 0.5, 0, 0.5], ["Np", "3a", 0, 0, 0], ["Sb", "9e", 0.5, 0, 0], ["Se", "6c", 0, 0, 0.2542], ["Se", "18h", 0.1643, 0.8357, 0.0765]], "relaxed_in": "r²SCAN+rVV10", "before_relaxation": {"source": "a calculated one from the Alexandria database", "space_group": "R-3m", "cell": {"a": 8.329, "c": 21.29}, "sites": [["Na", "9d", 0.5, 0, 0.5], ["Np", "3a", 0, 0, 0], ["Sb", "9e", 0.5, 0, 0], ["Se", "6c", 0, 0, 0.2558], ["Se", "18h", 0.1634, 0.8366, 0.0743]]}}, "notes_on_the_results": {"notes": ["Through its 6 Se, Na shares edges with 4 Na, 2 Np and 4 Sb, and corners with 6 Sb. Through its 6 Se, Np shares edges with 6 Na and 6 Sb. Through its 6 Se, Sb shares edges with 4 Na, 2 Np and 4 Sb, and corners with 6 Na.", "Its gap is called direct or indirect in the zone of the magnetic cell, which is twice as large as the crystal's primitive cell and folds its bands. r²SCAN puts the filled 5f levels of neptunium too high and the empty ones too low, so the real gap may be much wider than r²SCAN's.", "Its bands and formation energy have no values with spin–orbit coupling, since the further runs for that didn't find the crystal's gap again, even without the coupling. In r²SCAN+rVV10 their gaps are 0.96 eV with it and 1.13 eV without it, on their own k-mesh."]}, "run_times": {"relaxation_and_ground_state": ["The learned potential PET-OMat, first guess at the structure, which DFT may not use (15 atoms): 10 s on 4 vCPUs (AMD EPYC).", "r²SCAN+rVV10 single point, 3 runs (15 atoms, spin-polarised): from 64 s (3×3×3 k-mesh, light settings) to 1.7 min (3×3×3 k-mesh) on 4 vCPUs (Intel Xeon), summing to 3.9 min.", "r²SCAN+rVV10 single point, 5 runs (spin-polarised): from 45 s (30 atoms, 16 k-points, light settings) to 4.4 min (30 atoms, 64 k-points) on 16 vCPUs (Intel Xeon), summing to 8.3 min.", "r²SCAN+rVV10 relaxation, 2 runs (spin-polarised): 2.0 min (15 atoms, 3×3×3 k-mesh, 6 steps) and 4.4 min (30 atoms, 24 k-points, 4 steps) on 16 vCPUs (Intel Xeon).", "r²SCAN+rVV10 single point with band energies, 3 runs (30 atoms, spin-polarised): from 5.0 min (18 k-points, bands at 9 k-points) to 9.7 min (64 k-points, bands at 62 k-points) on 16 vCPUs (Intel Xeon), summing to 24 min.", "r²SCAN+rVV10+SOC single point with band energies (30 atoms, 18 k-points, bands at 9 k-points): 23 min on 16 vCPUs (Intel Xeon).", "Together these used 17 vCPU-hours."]}}